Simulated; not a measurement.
{"formula": "C3H5BrCuN3S", "space_group": "P2_1/c", "property": "spin–orbit splittings at the band edges", "method": {"name": "r²SCAN with spin–orbit coupling", "program": "dft", "known_error": "In our tests on 11 semiconductors with no atom heavier than tellurium, r²SCAN's split-off energies were typically 5% under the measured ones (in Carrier and Wei, arXiv:cond-mat/0403409), while its gaps are usually too narrow, and its spin splittings have had only one test against measurement (Sakano et al., arXiv:1205.3005)."}, "notes": ["The bands, and so the gap, were made self-consistent with spin–orbit coupling, with no atom moved.", "The crystal has an inversion, which with time reversal keeps every level twofold, so no band's spins are split.", "Coordinates of k are in the reciprocal axes of the conventional cell.", "The remaining notes are on the crystal's structure and ground state.", "r²SCAN binds monovalent Cu in halides too weakly against divalent Cu and the metal, by 0.3 to 0.5 eV for each Cu atom in our tests against measurement. So it makes the real CuCl, CuBr and CuI unstable, and halides with less Cu too stable.", "r²SCAN+rVV10 puts Cu's and Ag's filled d levels too high, so such a compound's gap is typically 0.6 to 1.1 eV too narrow, and can close."], "structure": {"cell": {"a": 5.384, "b": 13.117, "c": 10.544, "beta": 113.45}, "sites": [["Cu", "4e", 0.2435, 0.0023, 0.4884], ["C", "4e", 0.2493, 0.7343, 0.251], ["C", "4e", 0.3814, 0.1196, 0.2506], ["C", "4e", 0.4204, 0.1316, 0.052], ["N", "4e", 0.1957, 0.0633, 0.1524], ["N", "4e", 0.2187, 0.0694, 0.0287], ["N", "4e", 0.475, 0.6651, 0.3148], ["H", "4e", 0.0554, 0.0153, 0.1624], ["H", "4e", 0.1046, 0.7002, 0.156], ["H", "4e", 0.1538, 0.7477, 0.323], ["H", "4e", 0.3229, 0.6932, 0.7288], ["H", "4e", 0.4951, 0.1549, 0.9757], ["S", "4e", 0.444, 0.1314, 0.4212], ["Br", "4e", 0.1666, 0.0747, 0.6888]], "relaxed_in": "r²SCAN+rVV10", "starting_structure": "a measured one from the Crystallography Open Database"}, "values": {"r²SCAN_gap_without_the_coupling_eV": 2.47, "r²SCAN_gap_with_the_coupling_eV": 2.43, "valence_top_at": "zone-boundary point k = (0.5, 0, 0)", "conduction_bottom_at": "near k = (0.25, 0, −0.17)", "valence_spin_splitting_meV": 0, "valence_spin_splitting_coefficient_α_eV_Å": 0, "conduction_spin_splitting_meV": 0, "conduction_spin_splitting_coefficient_α_eV_Å": 0}, "ground_state": {"method": "r²SCAN+rVV10", "program": "dft", "energy_above_hull_meV_per_atom": 227, "magnetic_order": "none"}, "notes_on_the_results": {"notes": ["Without the coupling, the valence edge at the zone-boundary point k = (0.5, 0, 0) has three levels within 96 meV. With it, the second pair of levels there lies 57 meV lower than the first, and the third 146 meV lower. The closest fit to one threefold level has a split-off energy of 90 meV. That doesn't count as a value, since without the coupling another level lies only 53 meV beyond them, and may be among those pairs.", "Without the coupling, the conduction edge isn't a threefold level that lies clear of the other bands, so it gets no split-off energy."]}, "run_times": {"this_property": ["r²SCAN single point, 2 runs (56 atoms): 11 s (20 k-points) and 17 s (60 k-points) on 16 vCPUs (AMD EPYC).", "r²SCAN single point with band energies, 2 runs (56 atoms, 20 k-points): 27 s (bands at 33 k-points) and 30 s (bands at 58 k-points) on 16 vCPUs (AMD EPYC).", "r²SCAN+SOC single point with band energies (56 atoms, 20 k-points, with a search for the band edges over many further k-points): 50 s on 16 vCPUs (AMD EPYC).", "Together these used 36 vCPU-minutes."]}}